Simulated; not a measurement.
{"material": "amorphous SiO₂/largely crystalline HfO₂ with an oxide layer of 50% Be and 50% Ge", "family": "dipole layers between amorphous silica and largely crystalline hafnia", "design": {"dopant": "Be", "codopant": "Ge", "share": 50}, "added_cations_1e14_per_cm2": {"Be": 3.63, "Ge": 3.63}, "method": "Learned potentials made this structure. NEP89 quenched the two films, and PET-MAD relaxed them, and then, with every mass set to 25 u, melted the middle of the stack at 5000 K, held it at 3200 K for 4.5 ps, cooled it to 1400 K in 9 ps and then to 100 K, and relaxed it. r²SCAN at 500 eV (PAW, Γ point, dipole correction) then relaxed it for up to 12 steps, towards 0.12 eV/Å. Atoms tagged 0 stayed where the potentials put them, and those tagged 2 moved as one body. The undoped stacks' and crystalline oxides' values were calculated beforehand in the DFT code, with the same PAW files. A threshold shift is the vacuum step of a blank, which is the same stack with a layer of HfO₂, less this stack's.", "check_against_measurements": "This method missed its check: for six elements, differences between mean shifts were 0.32 V off, where 0.25 was allowed and predicting no change gives 0.44. That supports a large change's direction, and not its size. The other quantities are unchecked. No measured shift was compared for Be. No measured shift was compared for Ge.", "limits": "There is no silicon channel, gate metal or fixed charge, and the layer was put at the interface by hand. The potentials have no explicit long-range electrostatics. PET-MAD's energies favour large dipoles more than r²SCAN's do, so it probably exaggerates differences between layers. The slab's free faces can set its gap. The melt's height is fixed by an assumed volume for each oxide, which the added thickness mostly repeats.", "note": "This is one small glass. Its step scatters from glass to glass by 0.6 to 1.2 V, depending on the layer, so only the mean of many is a prediction. A state's shares are as the DFT code divides it among the atoms, and another division would give other shares.", "zero_of_the_shifts": "The blank only adds HfO₂ to HfO₂, which should shift nothing, yet its vacuum step lies 0.26 ± 0.05 V from that of the stack with no layer, for an unknown cause. So the zero of these shifts is unsure by about that much, and those from the blank were mostly more negative than the measured ones.", "threshold_shift_of_all_cells_V": {"mean": 0.158, "standard_error": 0.072, "cells": 126, "mean_from_the_stack_with_no_layer": 0.423}, "r2SCAN": {"vacuum_step_hafnia_less_silica_eV": -1.167, "slab_gap_eV": 3.839, "highest_filled_state_shares": {"O": 0.94, "Si": 0.04, "Hf": 0.0, "Ge": 0.0, "Be": 0.02}, "lowest_empty_state_shares": {"O": 0.4, "Si": 0.0, "Hf": 0.6, "Ge": 0.0, "Be": 0.0}, "threshold_shift_V": -0.507, "largest_force_left_eV_per_angstrom": 0.064, "dopants": {"Be": {"effective_coordination_number": 3.03, "oxygen_bond_angstrom": 1.564, "share_of_its_oxygens_on_Si": 0.77, "share_of_its_oxygens_on_Hf": 0.38}, "Ge": {"effective_coordination_number": 4.38, "oxygen_bond_angstrom": 1.779, "share_of_its_oxygens_on_Si": 0.18, "share_of_its_oxygens_on_Hf": 0.71}}, "Si_O_Si_bridges": 41, "oxygens_on_one_Si": 14, "O_O_bonds": 0}, "structure_from_the_learned_potentials": {"cell_angstrom": [10.5, 10.5, 29.0], "elements": "O O O Si O O O Si Si Si O O O O Si O O O O O O O O O O Si Si O O O Si Si O Si O O Si O O O Si Si Si O Si O O Si O O O O O O O O Si O Si O O Si Si O Si O Si Si O Si O O O Hf O O Hf O O Hf O O O Hf O O Hf Hf Hf O O Hf Hf O O O Hf Hf O O O O O O O Hf O Hf Hf Hf O O O O O O O Hf O O Hf O O Hf O Hf O O O Hf Hf O Hf O O O O O O O O Hf Hf O O O O Ge Ge O Be O O O O Ge O Be Ge Be Be O O O", "tags": "10011101101011011000001010011010111000100000101001110010001011000011011122122111111212222111221121222212211112121222111122112111111121211222212111111111111111111111", "positions_angstrom": [[7.007, 9.403, 12.765], [8.244, 7.063, 5.414], [1.873, 1.411, 7.233], [2.344, 1.225, 13.426], [1.554, 2.537, 16.205], [2.493, 6.319, 10.373], [1.326, 9.439, 7.503], [7.522, 6.15, 11.229], [9.373, 2.457, 9.801], [7.905, 9.722, 8.71], [6.515, 2.564, 12.492], [9.821, 8.393, 6.692], [6.479, 7.326, 11.349], [1.531, 2.625, 13.054], [4.308, 3.884, 6.623], [3.068, 0.649, 12.107], [5.858, 3.304, 10.093], [9.495, 9.501, 9.039], [7.973, 9.884, 5.499], [5.726, 4.216, 5.899], [7.394, 2.097, 5.767], [3.8, 10.243, 7.728], [1.309, 0.218, 14.055], [7.485, 3.846, 7.816], [7.433, 5.816, 9.645], [7.238, 3.66, 6.203], [0.405, 1.994, 6.983], [10.34, 2.183, 11.084], [7.184, 5.086, 12.408], [1.698, 5.361, 7.969], [3.799, 5.388, 14.146], [2.68, 9.256, 8.35], [3.375, 3.859, 10.698], [3.949, 10.437, 10.965], [7.94, 1.81, 10.242], [7.784, 0.582, 7.829], [1.443, 4.853, 6.439], [3.001, 4.612, 5.928], [3.528, 1.786, 14.417], [8.394, 4.509, 5.424], [8.338, 4.94, 8.674], [3.43, 1.327, 7.623], [1.965, 6.646, 8.909], [0.536, 7.417, 8.966], [6.344, 8.928, 11.4], [4.382, 4.26, 8.227], [9.266, 4.11, 9.741], [0.031, 8.687, 8.095], [7.431, 8.528, 7.671], [2.786, 9.872, 9.89], [5.323, 0.89, 10.797], [2.997, 4.609, 15.326], [0.649, 3.451, 6.346], [0.347, 5.81, 5.636], [7.071, 9.554, 10.058], [4.195, 2.248, 6.536], [9.213, 5.822, 5.951], [9.158, 5.789, 7.578], [6.454, 2.065, 10.988], [9.852, 1.128, 6.103], [2.914, 5.405, 12.789], [0.327, 3.208, 12.227], [8.248, 0.815, 6.275], [3.086, 7.684, 8.29], [8.273, 8.459, 6.256], [10.147, 2.132, 8.378], [2.504, 5.038, 11.321], [4.367, 3.344, 9.543], [3.798, 1.894, 9.095], [9.881, 7.947, 16.137], [4.723, 9.079, 11.367], [5.188, 4.656, 13.933], [9.274, 0.973, 21.31], [5.35, 9.809, 22.011], [0.383, 7.582, 17.406], [4.076, 2.667, 23.208], [5.549, 6.13, 21.698], [9.252, 0.94, 14.332], [9.558, 7.928, 20.852], [4.282, 4.228, 18.939], [0.021, 2.473, 19.509], [7.892, 4.931, 15.604], [0.053, 4.211, 17.642], [2.97, 7.692, 22.955], [9.945, 6.958, 14.879], [1.182, 4.343, 21.515], [5.443, 2.597, 21.668], [7.904, 0.93, 22.846], [0.512, 6.339, 21.498], [7.137, 7.193, 14.539], [5.107, 9.446, 19.85], [6.672, 9.403, 17.34], [2.73, 4.346, 22.817], [3.53, 9.647, 23.403], [9.076, 3.837, 21.057], [10.164, 5.914, 19.586], [0.111, 2.541, 21.775], [4.044, 0.554, 19.155], [6.149, 8.078, 22.5], [6.998, 5.917, 23.195], [3.936, 4.25, 21.172], [6.464, 4.315, 21.291], [2.254, 1.23, 18.404], [8.864, 9.451, 22.808], [1.275, 8.288, 22.045], [1.292, 5.905, 18.24], [5.054, 2.45, 19.488], [9.037, 0.886, 18.755], [9.106, 4.172, 19.05], [8.125, 7.552, 22.369], [6.719, 2.21, 15.357], [9.272, 2.6, 23.328], [5.4, 0.478, 17.657], [1.599, 2.676, 23.38], [1.7, 6.101, 23.259], [1.254, 0.684, 21.84], [2.787, 9.364, 18.825], [8.407, 7.462, 19.104], [7.886, 0.701, 17.037], [7.348, 6.82, 20.68], [10.361, 9.78, 21.246], [4.003, 7.72, 21.296], [2.336, 4.084, 18.522], [6.244, 2.416, 17.247], [6.287, 10.487, 23.586], [6.76, 6.197, 16.671], [6.478, 7.603, 18.357], [4.218, 2.728, 17.071], [8.019, 9.577, 18.991], [3.953, 7.739, 19.284], [8.487, 5.82, 14.03], [3.721, 6.955, 14.591], [8.036, 4.243, 22.693], [2.579, 9.227, 16.17], [6.567, 0.868, 21.281], [2.086, 6.688, 19.878], [8.384, 7.909, 16.857], [6.797, 2.682, 23.176], [9.428, 5.976, 22.705], [3.953, 0.87, 21.332], [4.155, 5.958, 23.217], [1.281, 9.992, 17.547], [2.829, 1.066, 22.979], [7.831, 2.636, 18.632], [5.776, 4.563, 17.466], [6.972, 9.768, 15.27], [10.454, 1.158, 17.386], [7.797, 0.849, 15.181], [3.568, 7.831, 16.074], [0.921, 4.563, 11.322], [6.193, 3.98, 12.985], [9.728, 4.215, 12.888], [4.902, 5.986, 19.638], [5.256, 8.092, 16.441], [9.085, 6.453, 11.684], [1.093, 2.636, 17.921], [0.074, 9.958, 19.284], [9.992, 5.247, 11.671], [3.153, 2.906, 15.699], [10.472, 0.078, 14.701], [6.97, 8.702, 14.106], [10.325, 9.494, 15.894], [3.13, 6.776, 17.494], [8.078, 5.651, 18.165]]}, "structure_after_r2SCAN": {"cell_angstrom": [10.5, 10.5, 29.0], "elements": "O O O Si O O O Si Si Si O O O O Si O O O O O O O O O O Si Si O O O Si Si O Si O O Si O O O Si Si Si O Si O O Si O O O O O O O O Si O Si O O Si Si O Si O Si Si O Si O O O Hf O O Hf O O Hf O O O Hf O O Hf Hf Hf O O Hf Hf O O O Hf Hf O O O O O O O Hf O Hf Hf Hf O O O O O O O Hf O O Hf O O Hf O Hf O O O Hf Hf O Hf O O O O O O O O Hf Hf O O O O Ge Ge O Be O O O O Ge O Be Ge Be Be O O O", "tags": "10011101101011011000001010011010111000100000101001110010001011000011011122122111111212222111221121222212211112121222111122112111111121211222212111111111111111111111", "positions_angstrom": [[7.068, 9.293, 12.803], [8.244, 7.063, 5.414], [1.873, 1.411, 7.233], [2.538, 1.161, 13.406], [2.009, 2.258, 16.16], [2.464, 6.297, 10.38], [1.326, 9.439, 7.503], [7.548, 6.068, 11.219], [9.416, 2.407, 9.804], [7.905, 9.722, 8.71], [6.614, 2.388, 12.418], [9.821, 8.393, 6.692], [6.517, 7.243, 11.401], [1.593, 2.493, 13.073], [4.308, 3.884, 6.623], [3.151, 0.654, 12.011], [5.916, 3.228, 10.043], [9.495, 9.501, 9.039], [7.973, 9.884, 5.499], [5.726, 4.216, 5.899], [7.394, 2.097, 5.767], [3.8, 10.243, 7.728], [1.664, 0.071, 14.126], [7.485, 3.846, 7.816], [7.409, 5.804, 9.618], [7.238, 3.66, 6.203], [0.405, 1.994, 6.983], [10.428, 2.072, 11.024], [7.259, 4.934, 12.329], [1.698, 5.361, 7.969], [3.937, 5.243, 14.07], [2.68, 9.256, 8.35], [3.506, 3.904, 10.73], [4.018, 10.373, 10.924], [7.995, 1.739, 10.176], [7.784, 0.582, 7.829], [1.443, 4.853, 6.439], [3.001, 4.612, 5.928], [3.811, 1.772, 14.232], [8.394, 4.509, 5.424], [8.338, 4.94, 8.674], [3.43, 1.327, 7.623], [1.965, 6.646, 8.909], [0.536, 7.417, 8.966], [6.4, 8.85, 11.431], [4.382, 4.26, 8.227], [9.28, 4.105, 9.798], [0.031, 8.687, 8.095], [7.431, 8.528, 7.671], [2.822, 9.82, 9.891], [5.386, 0.794, 10.654], [3.218, 4.501, 15.335], [0.649, 3.451, 6.346], [0.347, 5.81, 5.636], [7.122, 9.474, 10.082], [4.195, 2.248, 6.536], [9.213, 5.822, 5.951], [9.158, 5.789, 7.578], [6.502, 1.96, 10.906], [9.852, 1.128, 6.103], [2.89, 5.372, 12.828], [0.437, 3.073, 12.187], [8.248, 0.815, 6.275], [3.086, 7.684, 8.29], [8.273, 8.459, 6.256], [10.147, 2.132, 8.378], [2.534, 5.015, 11.332], [4.411, 3.33, 9.537], [3.798, 1.894, 9.095], [10.237, 7.662, 16.063], [4.78, 9.027, 11.381], [5.216, 4.386, 13.742], [9.808, 0.659, 21.229], [5.885, 9.496, 21.93], [0.645, 7.15, 17.35], [4.611, 2.353, 23.127], [6.084, 5.817, 21.617], [9.536, 0.475, 14.263], [10.11, 7.619, 20.779], [4.725, 3.931, 18.902], [0.522, 2.174, 19.453], [8.192, 4.705, 15.482], [0.493, 3.9, 17.576], [3.504, 7.379, 22.874], [10.229, 6.738, 14.753], [1.716, 4.029, 21.434], [5.978, 2.283, 21.587], [8.438, 0.617, 22.765], [1.047, 6.026, 21.417], [7.374, 6.992, 14.461], [5.617, 9.131, 19.708], [7.084, 9.103, 17.436], [3.264, 4.032, 22.737], [4.065, 9.334, 23.322], [9.59, 3.496, 20.99], [10.648, 5.554, 19.567], [0.646, 2.228, 21.694], [4.502, 0.248, 19.107], [6.684, 7.765, 22.419], [7.533, 5.604, 23.114], [4.47, 3.936, 21.092], [6.999, 4.002, 21.21], [2.743, 0.969, 18.339], [9.398, 9.138, 22.728], [1.81, 7.974, 21.964], [1.713, 5.585, 18.169], [5.521, 2.152, 19.404], [9.506, 0.577, 18.702], [9.564, 3.858, 18.988], [8.659, 7.238, 22.289], [7.137, 1.907, 15.334], [9.807, 2.286, 23.247], [5.82, 0.243, 17.599], [2.133, 2.362, 23.299], [2.235, 5.788, 23.178], [1.788, 0.37, 21.759], [3.261, 9.082, 18.743], [8.986, 7.152, 19.02], [8.331, 0.339, 17.015], [7.919, 6.474, 20.612], [10.896, 9.467, 21.166], [4.538, 7.406, 21.216], [2.779, 3.78, 18.486], [6.674, 2.138, 17.215], [6.822, 10.174, 23.505], [7.18, 5.911, 16.711], [7.049, 7.27, 18.387], [4.672, 2.569, 16.93], [8.532, 9.273, 19.006], [4.406, 7.426, 19.179], [8.724, 5.653, 13.92], [4.152, 6.794, 14.529], [8.57, 3.93, 22.612], [2.994, 8.991, 16.086], [7.101, 0.555, 21.2], [2.562, 6.383, 19.802], [8.746, 7.68, 16.77], [7.332, 2.369, 23.095], [9.963, 5.662, 22.625], [4.488, 0.557, 21.251], [4.689, 5.645, 23.136], [1.758, 9.785, 17.477], [3.364, 0.753, 22.898], [8.302, 2.319, 18.579], [6.283, 4.267, 17.497], [7.184, 9.47, 15.324], [10.902, 0.89, 17.32], [8.116, 0.477, 15.172], [3.945, 7.579, 16.048], [1.002, 4.41, 11.261], [6.305, 3.804, 12.871], [9.754, 4.023, 12.75], [5.367, 5.695, 19.548], [5.56, 7.758, 16.715], [9.147, 6.289, 11.582], [1.557, 2.363, 17.868], [0.58, 9.652, 19.197], [9.906, 4.967, 11.374], [3.546, 2.787, 15.619], [10.824, -0.22, 14.711], [7.139, 8.488, 14.1], [10.774, 9.186, 15.892], [3.456, 6.488, 17.406], [8.627, 5.357, 18.055]]}, "run_times": ["melt and quench of 2 cells with the learned potential PET-MAD, 64 runs (164 atoms): 3,076 to 6,267 s each on 4 vCPUs (AMD EPYC).", "r²SCAN relaxation, 128 runs (164 atoms): 103 to 547 s each on 16 vCPUs (AMD EPYC, Intel Xeon).", "HSE06 single point, 4 runs (164 atoms): 415 to 1,285 s each on 16 vCPUs (AMD EPYC, Intel Xeon)."]}